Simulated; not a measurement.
{"material": "I4/mcm Ta₂Ni(101) on C2/m TaSb₂(10-1)", "family": "joints between two conductors", "design": {"substrate": "TaSb2", "film": "Ta2Ni", "fit": 1}, "method": "One abrupt interface between two stoichiometric slabs in vacuum, at 0 K, with the film strained to the substrate. Indices are on the axes of each space group's standard setting. Each crystal was relaxed beforehand in r²SCAN+rVV10 in VASP. The learned potential PET-MAD ranked its faces and endings, and with D3 chose the arrangement, and but for magnetic metals and some other magnets set the film's thinning and inner displacements and each slab's far face, which DFT holds as they are. r²SCAN+rVV10 in our DFT code (PAW, 480 eV, dipole correction) relaxed up to 6 Å on each side of the interface, and the same atoms of each slab alone, for up to three pairs of endings. The values are those of the pair with the highest work of separation less the cost of its two cuts, which is the potential's less what the bare slabs gain in DFT.", "check_against_measurements": {"summary": "The works were compared with published values for 30 pairs. The 6 pairs of solid elements, whose values rest on estimated surface energies, were 0.27 J/m² off (root mean square), but the 24 of a metal on a carbide, nitride or boride, mostly measured as liquid drops and then raised by 28% (the median by which the solid metals' calculated surface energies exceed their liquids' measured surface tensions), were 1.3 J/m² too high on average, and their differences hardly beat predicting none (1.15 against 1.26 J/m²). The work functions of 41 faces, nearly all of elements, were 0.31 eV off, and 0.11 eV too low on average. Works between other compounds, and the distance, are unchecked. About a fifth of the library was added after this comparison: most of its magnets, ordered alloys and semimetals, every crystal of over 24 atoms, and those with Pr, Nd or a noble gas.", "properties": {"work of separation": {"bar": "missed, with an error in a change of 1.18 J/m², against a bar of 0.45 and 1.44 for predicting no change", "least_change_taken_as_resolved": "1.45 J/m²"}, "contact potential": {"bar": "missed, with an error in a change of 0.41 eV, against a bar of 0.30 and 0.82 for predicting no change", "least_change_taken_as_resolved": "0.45 eV"}}}, "warnings": ["Nothing tests how far the two crystals would react in time, or whether this interface could be grown. Other faces, endings or oxygen contents can give very different values."], "caution": "Some of these results are doubtful; see the notes after them.", "substrate": {"formula": "TaSb2", "space_group": "C2/m", "lattice_lengths_A": [10.245, 3.672, 8.328], "face": "(10-1)", "cells_in_the_ending": 1, "outer_planes_before_relaxing": "Sb, Sb at 0.7 Å, Ta at 1.3 Å, Ta at 1.9 Å", "on_the_relaxed_bare_face": "each element's outermost atom lies at a depth of 0.0 Å for Sb and 1.4 Å for Ta", "bare_work_function_eV": 4.93}, "film": {"formula": "Ta2Ni", "space_group": "I4/mcm", "lattice_lengths_A": [6.167, 6.167, 4.831], "face": "(101)", "cells_in_the_ending": 1, "outer_planes_before_relaxing": "Ta, Ni at 0.3 Å, Ta at 0.7 Å, Ta at 1.9 Å", "on_the_relaxed_bare_face": "each element's outermost atom lies at a depth of 0.0 Å for Ta and 0.1 Å for Ni", "note": "The lattice lengths are the unstrained crystal's, and the bare levels the strained film's.", "bare_work_function_eV": 4.49}, "fit": "6 cells of Ta₂Ni(101) on 4 of TaSb₂(10-1), with [3-1-3] along [121], in 137.6 Å² and 198 atoms; the film is strained by −1.5% and −3.6% in the plane and +2.1% along its normal", "values": {"work_of_separation_J_per_m2": 2.82, "shortest_distance_across_A": 2.47, "contact_potential_eV": -0.43}, "standard_errors": {}, "definitions": {"work_of_separation_J_per_m2": "The energy to part the interface into two relaxed slabs, with the film still strained.", "shortest_distance_across_A": "The shortest distance between an atom of the substrate and one of the film.", "contact_potential_eV": "The film's work function less the substrate's, on the bare faces that join."}, "search": ["the learned potential PET-MAD, with D3's dispersion, relaxed 48 placings of 3 pairs of endings, and has a work of separation of 3.08 J/m² for this one", "TaSb₂ ends, before relaxing and in one cell of its face, in Sb, Sb at 0.7 Å, Ta at 1.3 Å, Ta at 1.9 Å", "Ta₂Ni ends, before relaxing and in one cell of its face, in Ta, Ni at 0.3 Å, Ta at 0.7 Å, Ta at 1.9 Å"], "other_endings": ["in the same DFT with Ta₂Ni ending in Ni, Ta at 0.3 Å, Ta at 1.6 Å, Ni at 1.9 Å, which ranks 0.26 J/m² behind: contact potential −0.93 eV and work of separation 2.90 J/m², with a bare work function of 4.00 eV for Ta₂Ni and Ni–Sb nearest across (its joined cell's furthest atom, of Ni, moved 2.67 Å; less sure, for a rearranged joined cell, a rearranged bare slab and the start of a reaction or of mixing)", "in the same DFT with Ta₂Ni ending in Ta, Ta at 1.2 Å, Ni at 1.6 Å, Ta at 1.9 Å, which ranks 0.51 J/m² behind: contact potential −1.55 eV and work of separation 2.65 J/m², with a bare work function of 3.38 eV for Ta₂Ni and Ni–Sb nearest across (its joined cell's furthest atom, of Sb, moved 0.99 Å)"], "bonding": "shortest distance across 2.47 Å (Ni–Sb, the film's atom first); contacts within 1.17 times their covalent radii and 0.7 Å of both atoms' shortest: Ni–Sb 5.8 per nm² at 2.47–2.81 Å, Ta–Sb 17.4 per nm² at 2.68–3.34 Å, Ni–Ta 2.2 per nm² at 2.70–3.39 Å, Ta–Ta 3.6 per nm² at 2.86–3.77 Å", "structure": {"cell_A": [[7.344, 9.37, 0.0], [-7.344, 9.37, 0.0], [0.0, 0.0, 38.4]], "symbols": "Sb Sb Ta Ta Sb Sb Sb Sb Ta Ta Sb Sb Sb Sb Ta Ta Sb Sb Sb Sb Ta Ta Sb Sb Sb Sb Ta Ta Sb Sb Sb Sb Ta Ta Sb Sb Sb Sb Ta Ta Sb Sb Sb Sb Ta Ta Sb Sb Sb Sb Ta Ta Sb Sb Sb Sb Ta Ta Sb Sb Sb Sb Ta Ta Sb Sb Sb Sb Ta Ta Sb Sb Ta Ni Ta Ta Ni Ta Ta Ni Ta Ta Ni Ta Ta Ni Ta Ta Ni Ta Ta Ni Ta Ta Ni Ta Ta Ni Ta Ta Ni Ta Ta Ni Ta Ta Ni Ta Ta Ni Ta Ta Ni Ta Ta Ni Ta Ta Ni Ta Ta Ni Ta Ta Ni Ta Ta Ni Ta Ta Ni Ta Ta Ni Ta Ta Ni Ta Ta Ni Ta Ta Ni Ta Ta Ni Ta Ta Ni Ta Ta Ni Ta Ta Ni Ta Ta Ni Ta Ta Ni Ta Ta Ni Ta Ta Ni Ta Ta Ni Ta Ta Ni Ta Ta Ni Ta Ta Ni Ta Ta Ni Ta Ta Ni Ta Ta Ni Ta Ta Ni Ta Ta Ni Ta Ta Ni Ta", "substrate_atoms": 72, "positions_from_the_learned_potential_A": [[-1.84, 11.87, 7.08], [-1.83, 15.66, 7.58], [-3.67, 13.71, 8.51], [0.0, 10.76, 9.06], [5.51, 8.53, 9.36], [-1.84, 12.51, 10.38], [-0.0, 15.18, 10.95], [0.0, 9.68, 11.68], [5.51, 7.6, 12.27], [-1.83, 14.0, 12.88], [0.02, 11.9, 13.38], [3.67, 6.41, 14.26], [5.55, 8.94, 14.93], [-1.83, 13.02, 15.56], [-3.67, 10.89, 15.85], [0.09, 17.26, 16.98], [-2.6, 14.65, 17.95], [-1.92, 10.01, 17.69], [1.84, 2.5, 7.08], [1.84, 6.29, 7.58], [-0.0, 4.34, 8.51], [-3.67, 10.76, 9.06], [1.84, 8.53, 9.36], [1.84, 3.14, 10.38], [3.67, 5.81, 10.95], [-3.67, 9.68, 11.68], [1.84, 7.6, 12.27], [1.8, 4.61, 12.9], [-3.68, 11.93, 13.32], [-0.03, 6.39, 14.2], [1.81, 8.98, 14.89], [1.82, 3.6, 15.61], [0.09, 1.38, 16.08], [3.74, 7.87, 16.93], [1.68, 5.86, 17.38], [-5.22, 9.95, 17.84], [1.84, 11.87, 7.08], [1.84, 15.66, 7.58], [-0.0, 13.71, 8.51], [3.67, 10.76, 9.06], [-5.5, 8.53, 9.36], [1.84, 12.51, 10.38], [-3.67, 5.81, 10.95], [3.67, 9.68, 11.68], [-5.51, 7.6, 12.27], [1.87, 13.97, 12.96], [3.65, 11.78, 13.53], [0.01, 15.76, 14.31], [-5.46, 8.91, 14.83], [1.87, 12.96, 15.76], [-0.02, 10.92, 15.97], [-3.46, 7.78, 16.73], [1.94, 15.06, 17.9], [1.36, 9.83, 18.03], [-1.84, 2.5, 7.08], [-1.83, 6.29, 7.58], [3.67, 13.71, 8.51], [0.0, 1.39, 9.06], [-1.83, 8.53, 9.36], [-1.84, 3.14, 10.38], [-0.0, 5.81, 10.95], [0.0, 0.31, 11.68], [-1.84, 7.6, 12.27], [-1.84, 4.54, 12.93], [0.01, 2.44, 13.44], [-3.64, 6.36, 14.23], [-1.86, 9.1, 14.65], [-1.83, 3.41, 15.65], [3.56, 10.78, 16.31], [-0.27, 7.87, 16.69], [-1.73, 5.62, 17.43], [5.65, 10.05, 18.16], [3.96, 10.19, 31.32], [4.03, 7.67, 31.18], [6.49, 8.35, 30.7], [-0.84, 1.38, 29.53], [2.85, 6.76, 29.18], [4.13, 8.9, 28.88], [6.49, 8.35, 27.61], [0.47, 1.14, 27.27], [4.14, 6.53, 26.92], [4.18, 8.94, 25.69], [6.63, 9.63, 25.35], [-0.64, 16.49, 25.0], [4.18, 6.54, 23.76], [5.47, 8.72, 23.42], [-6.79, 9.45, 23.09], [-0.61, 16.48, 21.85], [4.32, 7.79, 21.48], [5.57, 10.05, 21.21], [-6.8, 9.43, 20.05], [3.16, 6.88, 19.41], [5.6, 7.54, 19.3], [0.28, 14.88, 31.32], [0.36, 12.35, 31.18], [2.82, 13.04, 30.7], [-4.51, 6.07, 29.53], [-0.82, 11.44, 29.18], [0.46, 13.59, 28.88], [2.82, 13.03, 27.61], [-3.21, 5.83, 27.27], [0.47, 11.21, 26.92], [0.51, 13.62, 25.69], [2.96, 14.32, 25.35], [3.03, 11.8, 25.0], [0.51, 11.24, 23.73], [1.81, 13.38, 23.38], [-3.1, 4.72, 23.06], [3.07, 11.85, 21.69], [0.64, 12.49, 21.37], [1.92, 14.7, 21.15], [-3.08, 4.85, 19.9], [-0.48, 11.55, 19.29], [1.92, 12.43, 19.03], [-2.16, 5.51, 31.32], [-2.09, 2.98, 31.18], [0.37, 3.67, 30.7], [0.39, 6.07, 29.53], [4.07, 11.44, 29.18], [-1.99, 4.22, 28.88], [0.37, 3.66, 27.61], [1.69, 5.83, 27.27], [5.37, 11.21, 26.92], [-1.94, 4.25, 25.69], [0.51, 4.95, 25.35], [0.58, 2.43, 25.0], [5.39, 11.26, 23.76], [-0.66, 4.04, 23.41], [1.81, 4.73, 23.09], [0.57, 2.5, 21.76], [-1.85, 3.19, 21.4], [-0.54, 5.36, 21.21], [1.81, 4.75, 20.03], [4.31, 11.73, 19.38], [-0.6, 3.31, 19.12], [-5.83, 10.19, 31.32], [-5.76, 7.67, 31.18], [-3.3, 8.35, 30.7], [-3.28, 10.75, 29.53], [0.4, 16.13, 29.18], [-5.66, 8.9, 28.88], [-3.3, 8.35, 27.61], [-1.98, 10.51, 27.27], [1.7, 15.9, 26.92], [-5.61, 8.94, 25.69], [-3.16, 9.63, 25.35], [-3.09, 7.12, 25.0], [1.72, 15.9, 23.77], [-4.34, 8.72, 23.45], [-1.86, 9.44, 23.15], [-3.06, 7.13, 21.87], [-5.54, 7.84, 21.55], [-4.25, 10.04, 21.28], [-1.86, 9.42, 20.29], [0.63, 16.32, 19.57], [-4.3, 7.79, 19.42], [-0.94, 10.19, 31.32], [-0.86, 7.67, 31.18], [1.59, 8.35, 30.7], [1.61, 10.75, 29.53], [-2.05, 6.76, 29.18], [-0.77, 8.9, 28.88], [1.6, 8.35, 27.61], [2.91, 10.51, 27.27], [-0.75, 6.53, 26.92], [-0.72, 8.94, 25.69], [1.73, 9.63, 25.35], [1.81, 7.12, 25.0], [-0.72, 6.56, 23.8], [0.6, 8.73, 23.41], [3.04, 9.44, 23.05], [1.9, 7.13, 21.82], [-0.58, 7.81, 21.55], [0.77, 10.0, 21.12], [3.21, 9.37, 19.93], [-1.8, 7.09, 19.43], [0.68, 7.49, 19.39], [2.73, 5.51, 31.32], [-4.54, 12.35, 31.18], [-2.08, 13.04, 30.7], [-2.06, 15.44, 29.53], [1.62, 2.07, 29.18], [2.91, 4.22, 28.88], [-2.07, 13.03, 27.61], [-0.76, 15.2, 27.27], [-4.42, 11.21, 26.92], [2.95, 4.25, 25.69], [-1.94, 14.32, 25.35], [-1.87, 11.8, 25.0], [-4.41, 11.26, 23.79], [-3.08, 13.4, 23.4], [-0.63, 14.06, 23.05], [-1.8, 11.84, 21.76], [-4.28, 12.51, 21.48], [-2.94, 14.65, 21.14], [-0.57, 14.05, 19.88], [-5.54, 11.68, 19.54], [-3.07, 12.12, 19.24]], "relaxed_positions_A": [[-1.84, 11.87, 7.08], [-1.83, 15.66, 7.58], [-3.67, 13.71, 8.51], [0.0, 10.76, 9.06], [5.51, 8.53, 9.36], [-1.84, 12.51, 10.38], [-0.0, 15.18, 10.95], [0.0, 9.68, 11.68], [5.51, 7.6, 12.27], [-1.84, 14.01, 12.89], [0.01, 11.91, 13.43], [3.66, 6.42, 14.25], [5.52, 8.98, 14.95], [-1.87, 13.05, 15.63], [-3.68, 10.89, 15.9], [0.06, 17.31, 16.99], [-2.59, 14.65, 18.06], [-1.94, 9.97, 17.75], [1.84, 2.5, 7.08], [1.84, 6.29, 7.58], [-0.0, 4.34, 8.51], [-3.67, 10.76, 9.06], [1.84, 8.53, 9.36], [1.84, 3.14, 10.38], [3.67, 5.81, 10.95], [-3.67, 9.68, 11.68], [1.84, 7.6, 12.27], [1.8, 4.62, 12.9], [-3.69, 11.92, 13.35], [-0.03, 6.41, 14.2], [1.83, 9.03, 14.9], [1.81, 3.62, 15.62], [0.02, 1.41, 16.06], [3.73, 7.87, 16.95], [1.65, 5.86, 17.45], [-5.31, 10.01, 17.85], [1.84, 11.87, 7.08], [1.84, 15.66, 7.58], [-0.0, 13.71, 8.51], [3.67, 10.76, 9.06], [-5.5, 8.53, 9.36], [1.84, 12.51, 10.38], [-3.67, 5.81, 10.95], [3.67, 9.68, 11.68], [-5.51, 7.6, 12.27], [1.85, 13.98, 12.95], [3.64, 11.82, 13.54], [0.01, 15.77, 14.29], [-5.5, 8.96, 14.83], [1.86, 12.99, 15.81], [-0.04, 10.94, 16.03], [-3.53, 7.86, 16.7], [1.99, 15.14, 17.89], [1.44, 9.9, 18.05], [-1.84, 2.5, 7.08], [-1.83, 6.29, 7.58], [3.67, 13.71, 8.51], [0.0, 1.39, 9.06], [-1.83, 8.53, 9.36], [-1.84, 3.14, 10.38], [-0.0, 5.81, 10.95], [0.0, 0.31, 11.68], [-1.84, 7.6, 12.27], [-1.85, 4.57, 12.91], [-0.01, 2.47, 13.45], [-3.65, 6.38, 14.21], [-1.85, 9.12, 14.68], [-1.84, 3.54, 15.66], [3.6, 10.81, 16.3], [-0.21, 7.93, 16.71], [-1.77, 5.71, 17.49], [5.65, 10.08, 18.18], [3.96, 10.16, 31.44], [4.03, 7.64, 31.3], [6.49, 8.32, 30.82], [-0.83, 1.35, 29.65], [2.85, 6.73, 29.3], [4.13, 8.87, 29.0], [6.49, 8.32, 27.73], [0.47, 1.11, 27.39], [4.14, 6.5, 27.04], [4.18, 8.91, 25.8], [6.63, 9.6, 25.46], [-0.64, 16.46, 25.12], [4.2, 6.53, 23.87], [5.48, 8.71, 23.52], [-6.77, 9.45, 23.18], [-0.56, 16.5, 21.92], [4.34, 7.8, 21.58], [5.62, 10.05, 21.29], [-6.76, 9.44, 20.14], [3.19, 6.93, 19.43], [5.66, 7.58, 19.35], [0.29, 14.85, 31.44], [0.36, 12.32, 31.3], [2.82, 13.01, 30.82], [-4.51, 6.04, 29.65], [-0.82, 11.41, 29.3], [0.46, 13.56, 29.0], [2.82, 13.0, 27.73], [-3.2, 5.8, 27.39], [0.47, 11.18, 27.04], [0.51, 13.59, 25.8], [2.96, 14.28, 25.46], [3.03, 11.77, 25.12], [0.53, 11.23, 23.84], [1.84, 13.37, 23.48], [-3.07, 4.72, 23.15], [3.12, 11.85, 21.76], [0.68, 12.5, 21.48], [1.97, 14.71, 21.24], [-3.04, 4.86, 20.01], [-0.42, 11.58, 19.34], [1.98, 12.5, 19.11], [-2.16, 5.48, 31.44], [-2.09, 2.95, 31.3], [0.37, 3.64, 30.82], [0.39, 6.04, 29.65], [4.07, 11.41, 29.3], [-1.99, 4.19, 29.0], [0.37, 3.63, 27.73], [1.69, 5.8, 27.39], [5.37, 11.18, 27.04], [-1.94, 4.22, 25.8], [0.51, 4.92, 25.46], [0.58, 2.4, 25.12], [5.4, 11.25, 23.86], [-0.63, 4.04, 23.51], [1.83, 4.73, 23.18], [0.6, 2.5, 21.85], [-1.81, 3.19, 21.52], [-0.52, 5.37, 21.26], [1.87, 4.78, 20.11], [4.36, 11.76, 19.48], [-0.56, 3.37, 19.22], [-5.83, 10.16, 31.44], [-5.76, 7.64, 31.3], [-3.3, 8.32, 30.82], [-3.28, 10.72, 29.65], [0.4, 16.1, 29.3], [-5.66, 8.87, 29.0], [-3.3, 8.32, 27.73], [-1.98, 10.48, 27.39], [1.7, 15.87, 27.04], [-5.61, 8.91, 25.8], [-3.16, 9.6, 25.46], [-3.09, 7.09, 25.12], [1.74, 15.89, 23.87], [-4.32, 8.71, 23.55], [-1.85, 9.44, 23.22], [-3.02, 7.14, 21.92], [-5.5, 7.84, 21.65], [-4.21, 10.06, 21.36], [-1.82, 9.45, 20.38], [0.67, 16.33, 19.64], [-4.28, 7.88, 19.46], [-0.94, 10.16, 31.44], [-0.86, 7.64, 31.3], [1.59, 8.32, 30.82], [1.61, 10.72, 29.65], [-2.05, 6.73, 29.3], [-0.76, 8.87, 29.0], [1.6, 8.32, 27.73], [2.92, 10.48, 27.39], [-0.75, 6.5, 27.04], [-0.72, 8.91, 25.8], [1.73, 9.6, 25.46], [1.81, 7.09, 25.12], [-0.7, 6.55, 23.89], [0.62, 8.73, 23.49], [3.06, 9.45, 23.14], [1.95, 7.12, 21.89], [-0.54, 7.81, 21.65], [0.79, 10.03, 21.18], [3.25, 9.39, 20.01], [-1.77, 7.14, 19.52], [0.72, 7.59, 19.48], [2.73, 5.48, 31.44], [-4.54, 12.32, 31.3], [-2.08, 13.01, 30.82], [-2.06, 15.41, 29.65], [1.62, 2.04, 29.3], [2.91, 4.19, 29.0], [-2.07, 13.0, 27.73], [-0.76, 15.17, 27.39], [-4.42, 11.18, 27.04], [2.95, 4.22, 25.8], [-1.94, 14.28, 25.46], [-1.86, 11.77, 25.12], [-4.39, 11.26, 23.9], [-3.06, 13.4, 23.49], [-0.61, 14.08, 23.15], [-1.75, 11.85, 21.83], [-4.23, 12.53, 21.59], [-2.9, 14.68, 21.23], [-0.54, 14.06, 19.96], [-5.5, 11.68, 19.65], [-3.07, 12.1, 19.3]], "largest_force_eV_per_A": 0.039}, "notes_on_the_results": {"warnings": ["TaSb₂ has few states at its Fermi level, which its faces, strain or doping can therefore move, and it's calculated without spin–orbit coupling."]}, "run_times": ["structure search with the learned potential PET-MAD and D3 (198 atoms): 513 s on 16 vCPUs (AMD EPYC).", "r²SCAN+rVV10 relaxation of a slab in our DFT code, 7 runs (72 to 198 atoms): 54 to 1,894 s each on 16 vCPUs (AMD EPYC, Intel Xeon).", "r²SCAN+rVV10 single point of a slab in our DFT code, 3 runs (198 atoms): 407 to 430 s each on 60 vCPUs (AMD EPYC, Intel Xeon).", "r²SCAN+rVV10 single point of a slab in our DFT code, 4 runs (72 to 126 atoms): 75 to 596 s each on 16 vCPUs (AMD EPYC, Intel Xeon)."]}